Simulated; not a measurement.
{"material": "CaZrO₃/LaAl₀.₂₅Sc₀.₇₅O₃ on BaTiO₃(001)", "family": "junctions of perovskite oxides", "design": {"substrate": "BaTiO3", "face": "001", "first": "CaZrO3", "second": "LaAl0.25Sc0.75O3"}, "junction": "CaZrO₃/LaAl₀.₂₅Sc₀.₇₅O₃ on BaTiO₃(001)", "structure": "perovskite", "substrate": "BaTiO₃", "face": "(001)", "method": {"program": "dft", "version": "0.2.0 for most permittivities and relaxations of superlattices", "settings": "PAW at 520 eV. Each layer is relaxed in r²SCAN as a strained bulk crystal. Its band edges are those of a dielectric-dependent hybrid, which is PBE0 with its share of exact exchange set once to the inverse of the layer's electronic permittivity in r²SCAN. r²SCAN adds the shifts from a finer k-mesh and from spin–orbit coupling. The potentials at the atoms of an r²SCAN superlattice line up the two layers, whose middles are held while the interfaces relax, and the barriers are the mean of its two interfaces'."}, "check_against_measurements": {"summary": "The barrier for holes was compared with five measured junctions (Schafranek et al., 2011; Treske et al., 2015; Baniecki et al., 2017; Kim et al., 2019; Hoffmann et al., 2026), which are too few for a verdict. Two of the five are photoemission values that their authors think 0.3 and 0.4 eV too small, and two more junctions were left out since laboratories disagree. Its mean error was 0.58 eV in a value, more than the measured values' mean size of 0.34 eV, and 0.43 eV in a change between two junctions, which beats predicting no change (0.73 eV) only through one of the five. Two barriers calculated as 1.1 eV were measured as 0.16 and 0.30 eV, and one calculated as −0.54 eV as 0.15 eV. HSE06, which hadn't been chosen beforehand, did better on the same five, with 0.37 eV in a value and 0.16 eV in a change. The barrier for electrons did worse than predicting no change, with a mean error of 1.2 eV on six junctions, whose values were derived from valence offsets and gaps, or from tunnelling fits that their authors call underestimates (Kim et al., 2017 and 2019; Cho et al., 2021). Alloys and the gaps are unchecked.", "properties": {"barrier for holes": {"bar": "missed, with too few cases, an error in a change of 0.43 eV, against a bar of 0.35 and 0.73 for predicting no change, and an error in a value of 0.58 eV, against a bar of 0.17", "least_change_taken_as_resolved": "0.75 eV"}}, "failed": {"barrier for electrons": "an error in a change of 0.83 eV, against a bar of 0.13 and 0.27 for predicting no change"}}, "warnings": "An alloy is one small ordered cell, the interfaces are undoped, and the atoms don't vibrate. Whether a layer could be grown, or would relax its strain, separate or take another structure, is untested. Each bulk layer keeps a centre of inversion, so a ferroelectric is calculated unpolarised. The superlattice's free planes can polarise. In five junctions with a titanate, barring their moves in the plane changed the r²SCAN line-up by up to 0.05 eV. Relaxed in the DFT code's r²SCAN, eleven alloys' lattice constants lay from 0.1% below to 0.8% above the interpolated ones, so an alloy's strains can be out by that much. Two B cations in equal amounts are in rock-salt order, whose gap may be far from a random alloy's. The layers share an AO plane at one interface and a BO₂ plane at the other, and the barriers are the mean of the two. Those planes leave no charge even where the cations' valences differ, so any electron gas is left out.", "definitions": "The barrier for electrons is the second layer's conduction edge less the first's, and that for holes is the first's valence edge less the second's. Of the four methods, the last is the result, and the only one that the check against measurements speaks of. The substrate only sets the lattice in the plane. Strain is positive under tension, against a lattice that in an alloy is interpolated linearly between calculated ones.", "barriers_from_the_first_layer_into_the_second_eV": {"r²SCAN": {"electrons": 0.445, "holes": -0.425}, "HSE06": {"electrons": 0.718, "holes": -0.443}, "dielectric-dependent hybrid": {"electrons": 0.633, "holes": -0.541}, "that hybrid with spin–orbit coupling": {"electrons": 0.642, "holes": -0.535}}, "calculated_alignment": "staggered (type II)", "layers": [{"material": "CaZrO₃", "is_an_ordered_model_of_an_alloy": false, "strains_along_the_cell_vectors_in_the_plane_percent": [-0.39, -0.39], "principal_strains_in_the_plane_percent": [-0.39, -0.39], "strain_along_the_growth_percent": 0.22, "mean_bonds_A": {"Zr–O": 2.096}, "mean_B_O_B_angles_degrees": {"in the plane": 145.7, "across the plane": 144.6}, "electronic_permittivity_r2scan": 4.26, "share_of_exact_exchange": 0.235, "orbitals_of_the_edges_r2scan": {"valence": {"O 2p": 0.989, "Zr 4p": 0.011}, "conduction": {"O 2p": 0.032, "Zr 4d": 0.967}}, "gap_eV": {"r²SCAN": 4.516, "HSE06": 5.581, "dielectric-dependent hybrid": 6.189, "that hybrid with spin–orbit coupling": 6.174}, "structure_before_relaxing_A": {"symbols": ["O", "O", "O", "O", "O", "O", "O", "O", "O", "O", "O", "O", "Zr", "Zr", "Zr", "Zr", "Ca", "Ca", "Ca", "Ca"], "cell": [[5.649, 0.0, 0.0], [0.0, 5.649, 0.0], [0.0, 0.0, 8.038726]], "positions": [[1.271025, 1.553475, -0.200968], [4.095525, 1.271025, 0.200968], [1.553475, 4.377975, -0.200968], [4.377975, 4.095525, 0.200968], [0.28245, 0.0, 2.009681], [2.54205, 2.8245, 2.009681], [1.271025, 1.553475, 4.220331], [4.095525, 1.271025, 3.818395], [1.553475, 4.377975, 4.220331], [4.377975, 4.095525, 3.818395], [-0.28245, 0.0, 6.029044], [3.10695, 2.8245, 6.029044], [0.0, 0.0, 0.0], [2.8245, 2.8245, 0.0], [0.0, 0.0, 4.019363], [2.8245, 2.8245, 4.019363], [2.8245, 0.0, 2.009681], [0.0, 2.8245, 2.009681], [2.8245, 0.0, 6.029044], [0.0, 2.8245, 6.029044]]}, "structure_after_relaxing_A": {"symbols": ["O", "O", "O", "O", "O", "O", "O", "O", "O", "O", "O", "O", "Zr", "Zr", "Zr", "Zr", "Ca", "Ca", "Ca", "Ca"], "cell": [[5.649, 0.0, 0.0], [0.0, 5.649, 0.0], [0.0, 0.0, 8.03755]], "positions": [[1.118432, 1.704135, 7.582078], [3.942932, 1.120365, 0.455472], [1.706068, 4.528635, 7.582078], [4.530568, 3.944865, 0.455472], [0.599247, 0.227222, 2.009388], [2.225253, 3.051722, 2.009388], [1.118432, 1.704135, 4.474247], [3.942932, 1.120365, 3.563303], [1.706068, 4.528635, 4.474247], [4.530568, 3.944865, 3.563303], [5.049753, -0.227222, 6.028163], [3.423747, 2.597278, 6.028163], [0.0, 0.0, -0.0], [2.8245, 2.8245, -0.0], [0.0, 0.0, 4.018775], [2.8245, 2.8245, 4.018775], [2.886009, -0.26192, 2.009388], [-0.061509, 2.56258, 2.009388], [2.762991, 0.26192, 6.028163], [0.061509, 3.08642, 6.028163]]}}, {"material": "LaAl₀.₂₅Sc₀.₇₅O₃", "is_an_ordered_model_of_an_alloy": true, "strains_along_the_cell_vectors_in_the_plane_percent": [0.16, 0.16], "principal_strains_in_the_plane_percent": [0.16, 0.16], "strain_along_the_growth_percent": 0.1, "mean_bonds_A": {"Al–O": 1.956, "Sc–O": 2.089}, "mean_B_O_B_angles_degrees": {"in the plane": 152.9, "across the plane": 152.1}, "electronic_permittivity_r2scan": 4.59, "share_of_exact_exchange": 0.218, "orbitals_of_the_edges_r2scan": {"valence": {"O 2p": 0.973, "La 5p": 0.009, "La 5d": 0.009}, "conduction": {"O 2p": 0.033, "Sc 3d": 0.549, "La 5d": 0.135, "La 4f": 0.28}}, "gap_eV": {"r²SCAN": 4.536, "HSE06": 5.856, "dielectric-dependent hybrid": 6.281, "that hybrid with spin–orbit coupling": 6.28}, "structure_before_relaxing_A": {"symbols": ["O", "O", "O", "O", "O", "O", "O", "O", "O", "O", "O", "O", "Al", "Sc", "Sc", "Sc", "La", "La", "La", "La"], "cell": [[5.649, 0.0, 0.0], [0.0, 5.649, 0.0], [0.0, 0.0, 7.969372]], "positions": [[1.271025, 1.553475, -0.199213], [4.095525, 1.271025, 0.199213], [1.553475, 4.377975, -0.199213], [4.377975, 4.095525, 0.199213], [0.28248, 0.0, 1.992343], [2.54202, 2.8245, 1.992343], [1.271025, 1.553475, 4.1839], [4.095525, 1.271025, 3.785473], [1.553475, 4.377975, 4.1839], [4.377975, 4.095525, 3.785473], [-0.28248, 0.0, 5.977029], [3.10698, 2.8245, 5.977029], [0.0, 0.0, 0.0], [2.8245, 2.8245, 0.0], [0.0, 0.0, 3.984686], [2.8245, 2.8245, 3.984686], [2.8245, 0.0, 1.992343], [0.0, 2.8245, 1.992343], [2.8245, 0.0, 5.977029], [0.0, 2.8245, 5.977029]]}, "structure_after_relaxing_A": {"symbols": ["O", "O", "O", "O", "O", "O", "O", "O", "O", "O", "O", "O", "Al", "Sc", "Sc", "Sc", "La", "La", "La", "La"], "cell": [[5.649, 0.0, 0.0], [0.0, 5.649, 0.0], [0.017575, 0.003131, 7.98522]], "positions": [[1.21385, 1.519042, 7.645018], [4.151218, 1.198221, 0.345551], [1.515357, 4.45391, 7.639669], [4.452725, 4.13309, 0.340202], [0.474731, 0.109747, 1.896273], [2.33739, 2.958027, 1.985246], [1.131557, 1.702279, 4.356137], [3.960231, 1.120525, 3.607072], [1.706343, 4.531606, 4.378148], [4.535018, 3.949852, 3.629084], [5.191844, -0.106615, 6.088947], [3.329185, 2.694104, 5.999975], [-0.0, 0.0, -0.0], [2.8245, 2.8245, -0.0], [0.008787, 0.001566, 3.99261], [2.833287, 2.826066, 3.99261], [2.868296, -0.174737, 1.947961], [-0.032186, 2.626942, 1.947082], [2.798279, 0.177868, 6.03726], [0.049761, 3.025189, 6.038138]]}}], "superlattice": {"thicknesses_A": {"CaZrO₃": 22.1, "LaAl₀.₂₅Sc₀.₇₅O₃": 26.0}, "atoms_held": [1, 3, 6, 8, 11, 14, 17, 20, 23, 26, 29, 31, 34, 36, 39, 42, 45, 48, 51, 53, 56, 59, 63, 66, 70, 73, 76, 79, 82, 85, 89, 92, 95, 98, 102, 105, 108, 111, 115, 118], "structure_before_relaxing_A": {"symbols": ["O", "O", "O", "O", "O", "O", "O", "O", "O", "O", "O", "O", "O", "O", "O", "O", "O", "O", "O", "O", "O", "O", "O", "O", "O", "O", "O", "O", "O", "O", "O", "O", "O", "Zr", "Zr", "Zr", "Zr", "Zr", "Zr", "Zr", "Zr", "Zr", "Zr", "Zr", "Ca", "Ca", "Ca", "Ca", "Ca", "Ca", "Ca", "Ca", "Ca", "Ca", "Ca", "O", "O", "O", "O", "O", "O", "O", "O", "O", "O", "O", "O", "O", "O", "O", "O", "O", "O", "O", "O", "O", "O", "O", "O", "O", "O", "O", "O", "O", "O", "O", "O", "O", "O", "O", "O", "O", "O", "O", "Al", "Al", "Al", "Sc", "Sc", "Sc", "Sc", "Sc", "Sc", "Sc", "Sc", "Sc", "Sc", "La", "La", "La", "La", "La", "La", "La", "La", "La", "La", "La", "La", "La"], "cell": [[5.649, 0.0, 0.0], [0.0, 5.649, 0.0], [0.057119, 0.010176, 48.055228]], "positions": [[1.175551, 1.714311, 47.599755], [1.118432, 1.704135, 7.582078], [1.118432, 1.704135, 15.619628], [3.942932, 1.120365, 8.493022], [3.942932, 1.120365, 16.530572], [1.763187, 4.538811, 47.599755], [1.706068, 4.528635, 7.582078], [1.706068, 4.528635, 15.619628], [4.530568, 3.944865, 8.493022], [4.530568, 3.944865, 16.530572], [0.599247, 0.227222, 2.009388], [0.599247, 0.227222, 10.046938], [0.599247, 0.227222, 18.084488], [2.225253, 3.051722, 2.009388], [2.225253, 3.051722, 10.046938], [2.225253, 3.051722, 18.084488], [1.118432, 1.704135, 4.474247], [1.118432, 1.704135, 12.511797], [1.118432, 1.704135, 20.549347], [3.942932, 1.120365, 3.563303], [3.942932, 1.120365, 11.600853], [3.942932, 1.120365, 19.638403], [1.706068, 4.528635, 4.474247], [1.706068, 4.528635, 12.511797], [1.706068, 4.528635, 20.549347], [4.530568, 3.944865, 3.563303], [4.530568, 3.944865, 11.600853], [4.530568, 3.944865, 19.638403], [5.049753, 5.421778, 6.028163], [5.049753, 5.421778, 14.065713], [3.423747, 2.597278, 6.028163], [3.423747, 2.597278, 14.065713], [3.423747, 2.597278, 22.103263], [-0.0, -0.0, -0.0], [5.649, 5.649, 8.03755], [5.649, 5.649, 16.0751], [2.8245, 2.8245, 8.03755], [2.8245, 2.8245, 16.0751], [5.649, 5.649, 4.018775], [5.649, 5.649, 12.056325], [5.649, 5.649, 20.093875], [2.8245, 2.8245, 4.018775], [2.8245, 2.8245, 12.056325], [2.8245, 2.8245, 20.093875], [2.886009, 5.38708, 2.009388], [2.886009, 5.38708, 10.046938], [2.886009, 5.38708, 18.084488], [5.587491, 2.56258, 2.009388], [5.587491, 2.56258, 10.046938], [5.587491, 2.56258, 18.084488], [2.762991, 0.26192, 6.028163], [2.762991, 0.26192, 14.065713], [0.061509, 3.08642, 6.028163], [0.061509, 3.08642, 14.065713], [0.061509, 3.08642, 22.103263], [1.200669, 1.516694, 23.759365], [1.218244, 1.519825, 31.744585], [1.235819, 1.522956, 39.729805], [4.155612, 1.199004, 24.445118], [4.173187, 1.202135, 32.430338], [4.190762, 1.205266, 40.415558], [4.151218, 1.198221, 0.345551], [1.502176, 4.451562, 23.754016], [1.519751, 4.454693, 31.739236], [1.537326, 4.457824, 39.724456], [4.457119, 4.133873, 24.439769], [4.474694, 4.137004, 32.424989], [4.492269, 4.140135, 40.410209], [4.452725, 4.13309, 0.340202], [0.479125, 0.11053, 25.99584], [0.4967, 0.113661, 33.98106], [0.514275, 0.116792, 41.96628], [2.341784, 2.95881, 26.084813], [2.359359, 2.961941, 34.070033], [2.376934, 2.965072, 42.055253], [1.135951, 1.703062, 28.455704], [1.153526, 1.706193, 36.440924], [1.171101, 1.709324, 44.426144], [3.964625, 1.121308, 27.706639], [3.9822, 1.124439, 35.691859], [3.999775, 1.12757, 43.677079], [1.710737, 4.532389, 28.477715], [1.728312, 4.53552, 36.462935], [1.745887, 4.538651, 44.448155], [4.539412, 3.950635, 27.728651], [4.556987, 3.953766, 35.713871], [4.574562, 3.956897, 43.699091], [5.178663, 5.540037, 22.203294], [5.196238, 5.543168, 30.188514], [5.213813, 5.546299, 38.173734], [5.231388, 5.54943, 46.158954], [3.333579, 2.694887, 30.099542], [3.351154, 2.698018, 38.084762], [3.368729, 2.701149, 46.069982], [5.653394, 5.649783, 24.099567], [5.670969, 5.652914, 32.084787], [5.688544, 5.656045, 40.070007], [2.828894, 2.825283, 24.099567], [2.846469, 2.828414, 32.084787], [2.864044, 2.831545, 40.070007], [2.8245, 2.8245, -0.0], [5.662181, 5.651349, 28.092177], [5.679756, 5.65448, 36.077397], [5.697331, 5.657611, 44.062617], [2.837681, 2.826849, 28.092177], [2.855256, 2.82998, 36.077397], [2.872831, 2.833111, 44.062617], [2.87269, 5.475046, 26.047528], [2.890265, 5.478177, 34.032748], [2.90784, 5.481308, 42.017968], [5.621208, 2.627725, 26.046649], [5.638783, 2.630856, 34.031869], [5.656358, 2.633987, 42.017089], [2.785098, 0.17552, 22.151607], [2.802673, 0.178651, 30.136827], [2.820248, 0.181782, 38.122047], [2.837823, 0.184913, 46.107267], [0.054155, 3.025972, 30.137705], [0.07173, 3.029103, 38.122925], [0.089305, 3.032234, 46.108145]]}, "structure_after_relaxing_A": {"symbols": ["O", "O", "O", "O", "O", "O", "O", "O", "O", "O", "O", "O", "O", "O", "O", "O", "O", "O", "O", "O", "O", "O", "O", "O", "O", "O", "O", "O", "O", "O", "O", "O", "O", "Zr", "Zr", "Zr", "Zr", "Zr", "Zr", "Zr", "Zr", "Zr", "Zr", "Zr", "Ca", "Ca", "Ca", "Ca", "Ca", "Ca", "Ca", "Ca", "Ca", "Ca", "Ca", "O", "O", "O", "O", "O", "O", "O", "O", "O", "O", "O", "O", "O", "O", "O", "O", "O", "O", "O", "O", "O", "O", "O", "O", "O", "O", "O", "O", "O", "O", "O", "O", "O", "O", "O", "O", "O", "O", "O", "Al", "Al", "Al", "Sc", "Sc", "Sc", "Sc", "Sc", "Sc", "Sc", "Sc", "Sc", "Sc", "La", "La", "La", "La", "La", "La", "La", "La", "La", "La", "La", "La", "La"], "cell": [[5.649, 0.0, 0.0], [0.0, 5.649, 0.0], [0.057119, 0.010176, 48.055228]], "positions": [[1.222969, 1.635439, 47.608517], [1.118432, 1.704135, 7.582078], [1.11927, 1.705431, 15.615661], [3.942932, 1.120365, 8.493022], [3.94418, 1.127962, 16.548154], [1.702649, 4.469517, 47.614084], [1.706068, 4.528635, 7.582078], [1.705304, 4.533953, 15.628733], [4.530568, 3.944865, 8.493022], [4.529073, 3.949791, 16.533687], [0.615301, 0.241987, 2.055695], [0.599247, 0.227222, 10.046938], [0.590266, 0.24987, 18.098488], [2.20653, 3.068134, 2.060963], [2.225253, 3.051722, 10.046938], [2.214233, 3.046672, 18.075569], [1.11544, 1.704088, 4.509325], [1.118432, 1.704135, 12.511797], [1.097665, 1.737086, 20.582976], [3.945976, 1.128928, 3.571807], [3.942932, 1.120365, 11.600853], [3.919692, 1.102091, 19.702766], [1.692569, 4.530245, 4.510483], [1.706068, 4.528635, 12.511797], [1.754684, 4.582794, 20.480472], [4.521772, 3.961058, 3.57618], [4.530568, 3.944865, 11.600853], [4.51208, 3.972697, 19.633285], [5.032549, 5.42139, 6.044812], [5.049753, 5.421778, 14.065713], [3.430423, 2.59532, 6.042557], [3.423747, 2.597278, 14.065713], [3.367207, 2.697382, 22.074653], [-0.00992, -0.022464, 0.110308], [5.649, 5.649, 8.03755], [5.648137, 5.655121, 16.082139], [2.8245, 2.8245, 8.03755], [2.824843, 2.826449, 16.070378], [5.641656, 5.656146, 4.060353], [5.649, 5.649, 12.056325], [5.6518, 5.647142, 20.119174], [2.812321, 2.828959, 4.026135], [2.8245, 2.8245, 12.056325], [2.810073, 2.816785, 20.078108], [2.888231, 5.372435, 2.035998], [2.886009, 5.38708, 10.046938], [2.88119, 5.382283, 18.100728], [5.584937, 2.578608, 2.047395], [5.587491, 2.56258, 10.046938], [5.584249, 2.57469, 18.089356], [2.755468, 0.272178, 6.042626], [2.762991, 0.26192, 14.065713], [0.057659, 3.090372, 6.04549], [0.061509, 3.08642, 14.065713], [0.029656, 3.025346, 22.321966], [1.202962, 1.504837, 23.760087], [1.218244, 1.519825, 31.744585], [1.239283, 1.520624, 39.720963], [4.14234, 1.170843, 24.409662], [4.173187, 1.202135, 32.430338], [4.194073, 1.207697, 40.399878], [3.930884, 1.071891, 0.42579], [1.513112, 4.449763, 23.775944], [1.519751, 4.454693, 31.739236], [1.534674, 4.45278, 39.716468], [4.456192, 4.129452, 24.428597], [4.474694, 4.137004, 32.424989], [4.487826, 4.142859, 40.395161], [4.551526, 3.906109, 0.433369], [0.470896, 0.107158, 25.994345], [0.4967, 0.113661, 33.98106], [0.516364, 0.110685, 41.932606], [2.355077, 2.943695, 26.071476], [2.359359, 2.961941, 34.070033], [2.376365, 2.963164, 42.042057], [1.139864, 1.697587, 28.452439], [1.153526, 1.706193, 36.440924], [1.199002, 1.682241, 44.396543], [3.963201, 1.109879, 27.710621], [3.9822, 1.124439, 35.691859], [4.021254, 1.147133, 43.629991], [1.718926, 4.52998, 28.466337], [1.728312, 4.53552, 36.462935], [1.73175, 4.524041, 44.408938], [4.549025, 3.93809, 27.72106], [4.556987, 3.953766, 35.713871], [4.565694, 3.965448, 43.642904], [5.199101, 5.478273, 22.168456], [5.198005, 5.538931, 30.186268], [5.213813, 5.546299, 38.173734], [5.183479, 5.515975, 46.068863], [3.333974, 2.693457, 30.097342], [3.351154, 2.698018, 38.084762], [3.409921, 2.677237, 46.076978], [5.66375, 5.633576, 24.096597], [5.670969, 5.652914, 32.084787], [5.688421, 5.65593, 40.052246], [2.823303, 2.827718, 24.073416], [2.846469, 2.828414, 32.084787], [2.864255, 2.830885, 40.061703], [2.818441, 2.804799, 0.105252], [5.663859, 5.646729, 28.087014], [5.679756, 5.65448, 36.077397], [5.699409, 5.653144, 43.991387], [2.84254, 2.819895, 28.084593], [2.855256, 2.82998, 36.077397], [2.887475, 2.842177, 44.053154], [2.873201, 5.4643, 26.054917], [2.890265, 5.478177, 34.032748], [2.910916, 5.481556, 41.993673], [5.627811, 2.621641, 26.019656], [5.638783, 2.630856, 34.031869], [5.661856, 2.638245, 41.983733], [2.793736, 0.175393, 22.263365], [2.803368, 0.177364, 30.132604], [2.820248, 0.181782, 38.122047], [2.823268, 0.236969, 46.046584], [0.055577, 3.022912, 30.130565], [0.07173, 3.029103, 38.122925], [0.09846, 3.036968, 46.035523]]}}, "run_times": ["r²SCAN relaxation of a strained layer in the DFT code, 4 runs (20 atoms): 25 to 98 s each on 16 vCPUs (AMD EPYC, Intel Xeon).", "r²SCAN bands and permittivity of a strained layer in the DFT code, 2 runs (20 atoms): 106 to 123 s each on 16 vCPUs (AMD EPYC, Intel Xeon).", "r²SCAN, HSE06, dielectric-dependent hybrid and spin–orbit levels of a strained layer in the DFT code, 2 runs (20 atoms): 128 to 271 s each on 16 vCPUs (AMD EPYC, Intel Xeon).", "r²SCAN relaxation of the superlattice (120 atoms): 265 s on 16 vCPUs (AMD EPYC)."]}